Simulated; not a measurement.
{"material": "amorphous SiO₂/largely crystalline HfO₂ with an oxide layer of 50% Be and 50% Mg, at 10.9×10¹⁴ cations/cm²", "family": "thinner and thicker dipole layers between amorphous silica and largely crystalline hafnia", "design": {"dopant": "Be", "codopant": "Mg", "share": 50, "cations": 12}, "added_cations_1e14_per_cm2": {"Be": 5.44, "Mg": 5.44}, "method": "Learned potentials made this structure. NEP89 quenched the two films, and PET-MAD relaxed them, and then, with every mass set to 25 u, melted the middle of the stack at 5000 K, held it at 3200 K for 4.5 ps, cooled it to 1400 K in 9 ps and then to 100 K, and relaxed it. r²SCAN at 500 eV (PAW, Γ point, dipole correction) then relaxed it for up to 12 steps, towards 0.12 eV/Å. Atoms tagged 0 stayed where the potentials put them, and those tagged 2 moved as one body. The undoped stacks' and crystalline oxides' values were calculated beforehand in the DFT code, with the same PAW files. A threshold shift is the vacuum step of a blank, which is the same stack with a layer of HfO₂, less this stack's. The blank's layer has as many cations as this one. What HSE06 adds to the blank is taken from a blank with eight. No cell was tested for whether bonds still join the silica to the hafnia.", "check_against_measurements": "At this dose the method failed its check. With La, Al and Y, mean shifts from the blank were 0.37 V off, where predicting no shift gives 0.29, though the three came out in the measured order. From the stack with no layer, which wasn't the check's zero, they were 0.20 V off. The measured values were interpolated or scaled from other doses, and the other elements and quantities are unchecked at this one. No measured shift was compared for Be. Measured with Mg alone, in other stacks: −0.2 V (Ritzenthaler et al., ICICDT 2015) and −0.5 V (Sato et al., VLSI Symposium 2008), both at unknown doses.", "limits": "There is no silicon channel, gate metal or fixed charge, and the layer was put at the interface by hand. The potentials have no explicit long-range electrostatics. PET-MAD's energies favour large dipoles more than r²SCAN's do, so it probably exaggerates differences between layers. The slab's free faces can set its gap. The melt's height is fixed by an assumed volume for each oxide, which the added thickness mostly repeats.", "note": "This is one small glass. Its step scatters from glass to glass by 0.6 to 1.2 V, depending on the layer, so only the mean of many is a prediction. A state's shares are as the DFT code divides it among the atoms, and another division would give other shares.", "zero_of_the_shifts": "The blank only adds HfO₂ to HfO₂, which should shift nothing, yet its vacuum step lies 0.41 ± 0.05 V from that of the stack with no layer, for an unknown cause. So the zero of these shifts is unsure by about that much, and those from the blank were mostly more negative than the measured ones. This layer's mean shift is negative from the blank and positive from the stack with no layer, so the calculation doesn't show which way it moves a threshold.", "threshold_shift_of_all_cells_V": {"mean": -0.399, "standard_error": 0.084, "cells": 128, "mean_from_the_stack_with_no_layer": 0.011}, "r2SCAN": {"vacuum_step_hafnia_less_silica_eV": -1.878, "slab_gap_eV": 3.444, "highest_filled_state_shares": {"Si": 0.04, "O": 0.95, "Hf": 0.0, "Mg": 0.01, "Be": 0.0}, "lowest_empty_state_shares": {"Si": 0.0, "O": 0.39, "Hf": 0.6, "Mg": 0.0, "Be": 0.02}, "threshold_shift_V": 1.173, "largest_force_left_eV_per_angstrom": 0.035, "dopants": {"Be": {"effective_coordination_number": 3.36, "oxygen_bond_angstrom": 1.601, "share_of_its_oxygens_on_Si": 0.26, "share_of_its_oxygens_on_Hf": 0.74}, "Mg": {"effective_coordination_number": 4.39, "oxygen_bond_angstrom": 2.025, "share_of_its_oxygens_on_Si": 0.58, "share_of_its_oxygens_on_Hf": 0.42}}, "Si_O_Si_bridges": 41, "oxygens_on_one_Si": 14, "O_O_bonds": 0}, "structure_from_the_learned_potentials": {"cell_angstrom": [10.5, 10.5, 28.0], "elements": "Si Si O O Si O Si O O O O O Si O O O Si O O O O Si O O Si O O O O O Si O O O O O O Si O O Si O O O Si O O O O O O Si O Si O O O Si O Si Si O Si Si Si Si Si O Si O Si O O O O Hf O Hf O O Hf O O Hf Hf Hf O Hf Hf O Hf O O O O O O O O Hf Hf O O O Hf Hf O Hf O O O O O Hf O O Hf Hf O O O Hf O O O O O Hf O O O Hf Hf O O O O Hf Hf Hf O O O O O O O O O Mg Be Mg Be O O O Be Mg Mg Be O Mg Be O O Mg Be O", "tags": "111011001010100101001111001110011000111011100111001000000111101000000110222122221111121121111222212122212212221121122211112111211122212211212121111111111111111111111111", "positions_angstrom": [[9.137, 8.512, 11.238], [0.705, 4.368, 11.409], [9.309, 7.636, 9.885], [8.092, 8.083, 7.574], [0.138, 2.54, 8.862], [6.499, 6.738, 10.429], [3.524, 4.917, 7.6], [3.116, 3.634, 6.655], [2.272, 9.841, 10.252], [4.098, 6.416, 5.108], [4.419, 2.994, 11.793], [0.769, 2.7, 5.679], [1.628, 9.478, 11.693], [2.774, 8.664, 6.078], [2.64, 6.227, 7.241], [7.812, 1.623, 9.389], [5.498, 5.743, 5.74], [0.152, 3.682, 10.043], [1.29, 6.825, 5.152], [4.812, 10.078, 5.672], [5.377, 8.316, 12.538], [3.104, 6.079, 10.25], [10.473, 5.066, 12.733], [5.015, 9.292, 10.026], [6.309, 0.128, 5.866], [5.06, 5.32, 7.246], [3.242, 0.444, 16.957], [3.106, 7.533, 9.536], [3.412, 4.842, 9.209], [6.863, 2.955, 7.309], [2.055, 2.389, 6.635], [5.296, 1.991, 9.301], [2.61, 8.628, 12.573], [10.346, 6.828, 7.493], [1.585, 2.335, 8.193], [8.13, 5.674, 8.587], [1.317, 0.528, 12.276], [8.863, 0.92, 10.372], [6.512, 1.589, 11.65], [6.619, 6.899, 5.684], [0.214, 1.666, 12.626], [1.224, 2.993, 12.284], [6.251, 5.823, 12.866], [3.594, 10.123, 8.107], [2.75, 7.057, 5.847], [8.52, 5.186, 11.104], [6.382, 4.079, 10.245], [8.344, 9.919, 10.808], [6.418, 1.572, 5.107], [9.166, 7.465, 5.252], [9.365, 1.661, 11.736], [3.431, 10.082, 6.5], [10.021, 4.987, 5.742], [7.791, 7.989, 5.967], [2.642, 0.963, 6.137], [6.151, 4.342, 5.133], [6.517, 0.387, 7.451], [5.596, 6.916, 11.795], [10.218, 1.082, 9.461], [3.558, 9.176, 9.477], [5.669, 2.675, 10.755], [9.66, 3.036, 7.662], [7.351, 5.378, 10.023], [9.029, 7.041, 8.413], [10.364, 6.546, 5.882], [6.956, 3.012, 5.676], [6.589, 1.735, 8.336], [8.534, 3.008, 5.28], [9.867, 3.431, 6.087], [1.753, 5.525, 11.002], [3.542, 0.33, 15.332], [7.341, 9.453, 5.414], [6.15, 7.438, 22.887], [8.542, 9.186, 20.88], [3.342, 0.437, 22.835], [8.817, 2.638, 15.094], [5.821, 2.187, 21.076], [9.959, 0.433, 21.365], [6.149, 0.438, 22.887], [3.293, 9.188, 20.878], [8.26, 5.428, 13.036], [0.589, 6.641, 15.567], [4.156, 5.846, 16.821], [0.524, 7.371, 17.501], [0.391, 3.996, 17.414], [7.294, 9.186, 22.465], [2.43, 8.008, 17.564], [3.371, 1.885, 18.506], [4.708, 7.437, 21.36], [3.139, 5.221, 14.06], [3.604, 9.369, 18.634], [9.862, 0.648, 19.218], [7.461, 9.15, 14.999], [5.821, 5.686, 21.075], [3.292, 2.188, 20.878], [0.9, 0.434, 22.891], [3.292, 5.69, 20.878], [5.196, 3.294, 14.56], [8.59, 3.938, 22.839], [8.19, 5.648, 18.852], [2.046, 5.684, 22.465], [6.15, 3.938, 22.889], [0.57, 9.186, 21.077], [1.416, 2.493, 18.344], [7.295, 5.686, 22.466], [2.045, 2.185, 22.465], [4.82, 2.791, 17.114], [7.294, 2.186, 22.466], [0.9, 3.935, 22.893], [3.341, 3.937, 22.834], [7.382, 7.427, 18.563], [2.085, 0.234, 19.096], [8.542, 2.188, 20.881], [6.545, 10.198, 16.322], [7.516, 0.22, 18.136], [3.342, 7.437, 22.836], [9.958, 7.435, 21.366], [4.709, 3.938, 21.361], [7.041, 3.896, 18.48], [9.594, 3.913, 19.222], [4.338, 4.013, 19.158], [3.406, 5.866, 18.64], [0.57, 5.685, 21.079], [4.404, 0.211, 12.678], [1.448, 5.569, 18.3], [4.349, 7.495, 19.29], [0.569, 2.185, 21.08], [1.265, 5.13, 14.453], [5.174, 0.792, 15.27], [10.197, 1.631, 14.138], [0.902, 7.435, 22.89], [2.047, 9.184, 22.464], [9.958, 3.934, 21.366], [3.645, 9.258, 14.846], [8.591, 7.437, 22.84], [8.591, 0.436, 22.838], [4.681, 0.526, 19.252], [8.569, 9.011, 18.748], [4.709, 0.438, 21.362], [8.389, 2.102, 18.69], [5.82, 9.188, 21.075], [9.486, 2.463, 17.095], [8.542, 5.689, 20.88], [9.898, 7.387, 19.296], [9.899, 4.372, 15.38], [9.433, 5.784, 17.291], [8.503, 6.619, 14.708], [7.189, 1.798, 15.936], [9.791, 8.888, 17.228], [5.523, 1.715, 13.376], [5.624, 2.346, 15.754], [3.832, 4.188, 15.7], [3.961, 9.215, 13.14], [8.39, 7.841, 12.523], [2.77, 1.439, 14.508], [0.132, 8.878, 11.67], [0.85, 1.073, 18.86], [4.673, 4.564, 13.035], [3.011, 1.602, 12.564], [5.523, 3.678, 18.173], [1.855, 3.99, 16.021], [3.98, 7.757, 16.099], [9.474, 5.946, 15.691], [5.132, 9.057, 17.168], [4.203, 6.076, 11.466], [5.85, 10.08, 11.484], [8.104, 8.047, 14.148], [7.903, 3.632, 13.694]]}, "structure_after_r2SCAN": {"cell_angstrom": [10.5, 10.5, 28.0], "elements": "Si Si O O Si O Si O O O O O Si O O O Si O O O O Si O O Si O O O O O Si O O O O O O Si O O Si O O O Si O O O O O O Si O Si O O O Si O Si Si O Si Si Si Si Si O Si O Si O O O O Hf O Hf O O Hf O O Hf Hf Hf O Hf Hf O Hf O O O O O O O O Hf Hf O O O Hf Hf O Hf O O O O O Hf O O Hf Hf O O O Hf O O O O O Hf O O O Hf Hf O O O O Hf Hf Hf O O O O O O O O O Mg Be Mg Be O O O Be Mg Mg Be O Mg Be O O Mg Be O", "tags": "111011001010100101001111001110011000111011100111001000000111101000000110222122221111121121111222212122212212221121122211112111211122212211212121111111111111111111111111", "positions_angstrom": [[9.269, 8.582, 11.192], [0.809, 4.442, 11.37], [9.364, 7.669, 9.862], [8.092, 8.083, 7.574], [0.157, 2.602, 8.864], [6.627, 6.822, 10.426], [3.524, 4.917, 7.6], [3.116, 3.634, 6.655], [2.443, 9.914, 10.317], [4.098, 6.416, 5.108], [4.518, 3.064, 11.793], [0.769, 2.7, 5.679], [1.757, 9.542, 11.727], [2.774, 8.664, 6.078], [2.64, 6.227, 7.241], [7.837, 1.627, 9.369], [5.498, 5.743, 5.74], [0.214, 3.794, 10.0], [1.29, 6.825, 5.152], [4.812, 10.078, 5.672], [5.5, 8.423, 12.526], [3.228, 6.127, 10.235], [10.645, 5.164, 12.712], [5.138, 9.3, 9.976], [6.309, 0.128, 5.866], [5.06, 5.32, 7.246], [3.679, 0.706, 16.934], [3.179, 7.577, 9.524], [3.472, 4.863, 9.213], [6.863, 2.955, 7.309], [2.055, 2.389, 6.635], [5.322, 2.031, 9.318], [2.718, 8.727, 12.665], [10.346, 6.828, 7.493], [1.585, 2.335, 8.193], [8.13, 5.674, 8.587], [1.402, 0.578, 12.313], [8.894, 0.996, 10.396], [6.624, 1.67, 11.625], [6.619, 6.899, 5.684], [0.313, 1.746, 12.592], [1.33, 3.036, 12.176], [6.429, 5.969, 12.86], [3.594, 10.123, 8.107], [2.75, 7.057, 5.847], [8.62, 5.245, 11.112], [6.446, 4.143, 10.267], [8.444, 9.972, 10.806], [6.418, 1.572, 5.107], [9.166, 7.465, 5.252], [9.42, 1.711, 11.777], [3.431, 10.082, 6.5], [10.021, 4.987, 5.742], [7.791, 7.989, 5.967], [2.642, 0.963, 6.137], [6.151, 4.342, 5.133], [6.517, 0.387, 7.451], [5.729, 7.026, 11.783], [10.259, 1.165, 9.513], [3.659, 9.204, 9.476], [5.748, 2.736, 10.744], [9.66, 3.036, 7.662], [7.427, 5.426, 10.052], [9.029, 7.041, 8.413], [10.364, 6.546, 5.882], [6.956, 3.012, 5.676], [6.589, 1.735, 8.336], [8.534, 3.008, 5.28], [9.867, 3.431, 6.087], [1.893, 5.584, 11.013], [3.919, 0.546, 15.309], [7.341, 9.453, 5.414], [6.703, 7.759, 22.813], [9.095, 9.508, 20.806], [3.895, 0.758, 22.761], [9.16, 2.902, 15.122], [6.374, 2.509, 21.002], [10.512, 0.755, 21.292], [6.702, 0.759, 22.814], [3.846, 9.51, 20.804], [8.46, 5.636, 13.034], [0.977, 6.883, 15.463], [4.646, 6.099, 16.766], [1.008, 7.648, 17.39], [0.849, 4.276, 17.352], [7.847, 9.508, 22.391], [2.932, 8.25, 17.544], [3.862, 2.204, 18.49], [5.261, 7.759, 21.287], [3.461, 5.458, 13.99], [4.091, 9.678, 18.574], [10.387, 0.959, 19.151], [7.87, 9.397, 14.967], [6.374, 6.008, 21.001], [3.845, 2.51, 20.804], [1.453, 0.755, 22.817], [3.845, 6.012, 20.805], [5.505, 3.487, 14.484], [9.143, 4.259, 22.766], [8.664, 5.892, 18.797], [2.599, 6.006, 22.392], [6.702, 4.26, 22.815], [1.124, 9.507, 21.004], [1.913, 2.801, 18.286], [7.848, 6.008, 22.392], [2.598, 2.506, 22.392], [5.233, 3.079, 17.046], [7.848, 2.507, 22.392], [1.453, 4.256, 22.82], [3.894, 4.258, 22.76], [7.938, 7.711, 18.538], [2.594, 0.562, 19.095], [9.095, 2.51, 20.807], [6.994, 10.481, 16.278], [8.026, 0.473, 18.086], [3.895, 7.759, 22.763], [10.511, 7.756, 21.292], [5.262, 4.259, 21.288], [7.507, 4.182, 18.392], [10.078, 4.226, 19.165], [4.848, 4.336, 19.092], [3.887, 6.198, 18.578], [1.123, 6.006, 21.005], [4.512, 0.305, 12.591], [1.945, 5.838, 18.201], [4.876, 7.806, 19.222], [1.122, 2.507, 21.007], [1.59, 5.358, 14.352], [5.562, 0.994, 15.197], [10.409, 1.79, 14.135], [1.455, 7.756, 22.816], [2.6, 9.505, 22.391], [10.511, 4.256, 21.293], [3.956, 9.47, 14.838], [9.144, 7.759, 22.766], [9.144, 0.757, 22.764], [5.203, 0.831, 19.174], [9.127, 9.291, 18.668], [5.262, 0.76, 21.289], [8.857, 2.352, 18.636], [6.373, 9.509, 21.001], [9.946, 2.718, 17.069], [9.095, 6.01, 20.807], [10.501, 7.748, 19.226], [10.286, 4.612, 15.374], [9.908, 6.082, 17.255], [8.831, 6.819, 14.716], [7.541, 2.09, 15.998], [10.3, 9.176, 17.111], [5.593, 1.839, 13.327], [5.99, 2.59, 15.679], [4.214, 4.47, 15.635], [4.106, 9.344, 13.14], [8.567, 7.943, 12.516], [3.146, 1.638, 14.456], [0.283, 8.912, 11.581], [1.365, 1.39, 18.793], [4.898, 4.668, 12.954], [3.109, 1.682, 12.489], [5.985, 3.984, 18.066], [2.248, 4.247, 15.919], [4.468, 8.006, 16.057], [9.882, 6.193, 15.65], [5.595, 9.339, 17.094], [4.36, 6.153, 11.419], [5.948, 10.151, 11.428], [8.433, 8.227, 14.146], [8.185, 3.873, 13.774]]}, "run_times": ["melt and quench of 2 cells with the learned potential PET-MAD, 64 runs (168 atoms): 2,767 to 6,503 s each on 4 vCPUs (AMD EPYC, Intel Xeon).", "r²SCAN relaxation, 128 runs (168 atoms): 121 to 727 s each on 16 vCPUs (AMD EPYC, Intel Xeon).", "HSE06 single point, 4 runs (168 atoms): 395 to 955 s each on 16 vCPUs (AMD EPYC, Intel Xeon)."]}